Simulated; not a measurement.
{"formula": "Ba4AsP2", "space_group": "I-42d", "property": "relaxed structure and formation energy", "method": {"name": "r²SCAN+rVV10", "program": "dft", "known_error": "On compounds with a large volume per atom in our tests, it missed measured formation enthalpies by 0.06 eV per atom and volumes by 1.7% on average. Its competing phases and elements may have used any of our builds. Put on one zero, their energies agreed within 0.13 meV per atom in nine of ten, but about one magnetic run in fifty ended in another state."}, "notes": ["A learned potential took the relaxation's first steps, and DFT finished it. No distortion of lower symmetry was looked for, except any that an order of spins or orbitals brings, so the crystal may be unstable against one.", "The hull is built from a list of measured and predicted phases of these elements, in the same method. Most of those were relaxed by a learned potential and then loosely by DFT, which in a few left the potential's cell as it was.", "The states at the Fermi level are averaged over about 0.1 eV.", "The formation energy is relative to bcc Ba, grey As and black P (measured enthalpies usually start from red P or else from white P, which lies higher).", "Our list of phases has no other structure of this formula, so none was compared."], "caution": "Some of these results are doubtful; see the notes after them.", "structure": {"cell": {"a": 9.795, "c": 9.764}, "sites": [["Ba", "16e", 0.0715, 0.1776, 0.307], ["As", "4a", 0, 0, 0], ["P", "8d", 0.3744, 0.25, 0.125]], "relaxed_in": "r²SCAN+rVV10", "before_relaxation": {"source": "a calculated one from the Alexandria database", "space_group": "I-42d", "cell": {"a": 9.933, "c": 9.884}, "sites": [["Ba", "16e", 0.0682, 0.1803, 0.3103], ["As", "4a", 0, 0, 0], ["P", "8d", 0.375, 0.25, 0.125]]}}, "values": {"formation_energy_eV_per_atom": -1.251, "energy_above_hull_meV_per_atom": 62, "cohesive_energy_eV_per_atom": 3.97, "band_gap_eV": 0.0, "states_at_fermi_level_per_eV_per_atom": 1.01, "unenhanced_sommerfeld_coefficient_mJ_per_K2_per_mol_of_atoms": 2.37, "density_g_per_cm3": 4.86, "volume_Å3_per_atom": 33.46, "magnetic_order": "ferromagnetic", "kind_of_order_is_decided_in_this_method": false, "net_moment_μB_per_formula_unit": 0.7, "dimensions_of_bonding": 3, "is_polar": false, "nearest_neighbours_Å": {"Ba–P": 3.23, "Ba–As": 3.28}, "neighbours": {"Ba": "4 P at 3.23 to 3.53 Å and 2 As at 3.28 and 3.54 Å [BaP₄As₂ octahedron, angles 81 to 108°]", "As": "8 Ba (4 at 3.28 and 4 at 3.54 Å)", "P": "8 Ba at 3.23 to 3.53 Å"}, "shortest_distances_of_other_pairs_Å": {"Ba–Ba": 3.74}, "lowest_mixture_of_other_formulas": [{"formula": "Ba5P4", "space_group": "Cmce", "share_of_atoms": 0.643, "formation_energy_eV_per_atom": -1.291, "structure_is_from": "the Materials Project"}, {"formula": "Ba3As2", "space_group": "I-42d", "share_of_atoms": 0.357, "formation_energy_eV_per_atom": -1.353, "structure_is_by_analogy": true}], "energy_above_that_mixture_meV_per_atom": 62}, "notes_on_the_results": {"notes": ["Through its 2 As and 4 P, Ba shares faces with 5 Ba, edges with 6 Ba, and corners with 15 Ba (Ba–P/As–Ba 131 to 162°).", "The magnetic order is undecided, since the lowest states are too close to rank with confidence. DFT often gives a metal weak moments that the real one lacks, so this one's may not be real."]}, "run_times": {"relaxation_and_ground_state": ["The learned potential PET-MAD, first guess at the structure, which DFT may not use (14 atoms): 15 s on 4 vCPUs (AMD EPYC).", "r²SCAN+rVV10 single point, 2 runs (14 atoms): 15 s (72 k-points, light settings) and 24 s (3×3×3 k-mesh, spin-polarised) on 4 vCPUs (AMD EPYC).", "r²SCAN+rVV10 single point, 12 runs (14 atoms): from 9 s to 48 s (both of those: 72 k-points, spin-polarised, light settings) on 16 vCPUs, summing to 3.9 min.", "r²SCAN+rVV10 relaxation (14 atoms, 5×5×5 k-mesh, spin-polarised, 5 steps): 26 s on 16 vCPUs (AMD EPYC).", "r²SCAN+rVV10 single point with band energies, 2 runs (14 atoms, 192 k-points, spin-polarised): 21 s (bands at 3 k-points) and 43 s (bands at 59 k-points) on 16 vCPUs (AMD EPYC).", "Together these used 91 vCPU-minutes."]}}